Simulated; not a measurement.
{"formula": "CoBr2", "space_group": "P-3m1", "property": "the elastic constants, and the bulk, shear and Young's moduli", "method": {"name": "small strains, starting from the crystal as relaxed in BEEF-vdW", "program": "VASP 6.6.1", "run_in": "BEEF-vdW", "as_run": ["VASP strained the relaxed crystal, in BEEF-vdW."], "by_quantity": ["bulk modulus: BEEF-vdW, Hill's mean"], "in_general": "The cell is strained slightly along each independent direction, its atoms are relaxed, and the elastic constants are read from the stresses, in the ground state's own method and magnetic order. The moduli are Hill's means for a dense polycrystal at 0 K. They say how a perfect crystal gives at first, and nothing of when it yields or breaks. Our DFT code, VASP or ABINIT gives the forces and stresses, and our own scripts fit the constants to them. Outside our DFT code they also relax the atoms, and they correct VASP's stress for its cutoff."}, "notes": ["VASP strained the relaxed crystal, in BEEF-vdW."], "caution": "Some of these results are doubtful; see the notes after them.", "values": {"bulk_modulus_in_GPa": 17, "shear_modulus_in_GPa": 8, "Young's_modulus_in_GPa": 21}, "structure": {"cell": {"a": 3.81, "c": 6.434}, "sites": [["Co", "1a", 0, 0, 0], ["Br", "2d", "1/3", "2/3", 0.2233]], "relaxed_in": "BEEF-vdW", "starting_structure": "a calculated one from the Materials Project"}, "notes_on_the_results": {"notes": ["Elastic constants in GPa (atoms relaxed under strains of about 1%, x along a and y in the plane of a and b): C₁₁ = 52.3, C₁₂ = 20.5, C₁₃ = 5.4, C₃₃ = 16.1, C₄₄ = 3.1, C₁₄ = −0.7.", "A polycrystal, by Hill's mean: bulk modulus 16.9 GPa, shear modulus 8.0 GPa, Young's modulus 20.7 GPa, Poisson's ratio 0.30. The crystal is so anisotropic that the mean is only a rough guide, since Reuss's and Voigt's bounds put the bulk modulus between 13.4 and 20.4 GPa and the shear modulus between 5.6 and 10.4 GPa."]}, "run_times": {"this_calculation": ["The learned potential PET-OMat, finite-difference Hessian to precondition DFT's relaxation, 5 runs (6 atoms): 10 to 11 s each on 4 vCPUs (AMD EPYC), summing to 52 s.", "VASP, BEEF-vdW relaxation in a fixed cell for the elastic constants, 5 runs (6 atoms, 450 k-points, spin-polarised): from 2.8 min (2 steps) to 17 min (3 steps) on 16 vCPUs, summing to 50 min.", "Together these used 13 vCPU-hours."]}}